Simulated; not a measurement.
{"formula": "SnO2", "space_group": "P4_2/mnm", "property": "point defect", "of": {"defect": "O vacancy"}, "method": {"name": "DD-RSH-CAM supercell at one k-point, with the atoms held where r²SCAN left them after a search in PBEsol, and corrected for its size", "program": "VASP 6.6.1, with our DFT code for the band gap and the permittivities, and pydefect 0.10.1 for the correction", "known_error": "Seven anion vacancies' levels were 0.2 eV from measured ones on average."}, "notes": ["Charges from +2 to 0 were calculated, in a supercell of 72 atoms whose images lie 9.5 Å apart. There, at one mean-value k-point, away from Γ, VASP relaxed six defect structures with PBEsol, and then, with r²SCAN, the best at each charge that the defect held. A relaxation stops, often at its first step in the second functional, once it is predicted to gain under 4 meV more in the first or 8 meV in the second, and that gain is counted. One that runs out of steps may have up to 50 meV left. The size correction (after Kumagai and Oba) uses a static permittivity of 9.6 to 11.9 by axis.", "In our tests on nine oxides of Zn, Cd or main-group metals, DD-RSH-CAM's gap was always wider than the measured one, by 0.7 eV on average. So this gap may be too wide, and levels may lie nearer one edge or both than is given.", "The remaining notes are on the crystal's structure and ground state.", "The gap of an oxide of Zn, Cd, In or tetravalent Sn in r²SCAN is often half the real one."], "caution": "Some of these results are doubtful; see the notes after them.", "structure": {"cell": {"a": 4.76, "c": 3.201}, "sites": [["Sn", "2a", 0, 0, 0], ["O", "4f", 0.3059, 0.3059, 0]], "relaxed_in": "r²SCAN", "starting_structure": "a calculated one from the Materials Project"}, "values": {"host_band_gap_eV": 4.14, "stable_charges": null, "transition_levels": [{"charges": "+2/0", "above_valence_band_eV": null, "below_conduction_band_eV": null}]}, "ground_state": {"method": "r²SCAN", "program": "our DFT code", "energy_above_hull_meV_per_atom": 0, "magnetic_order": "none"}, "notes_on_the_results": {"notes": ["VASP then ran DD-RSH-CAM on two of the defect's structures and on the perfect cell, with the atoms held. Those are the states that were stable in r²SCAN or might become so, and the hybrid hasn't tested any other charge. The valence-band top is the perfect cell's highest level, moved by r²SCAN's step from its k-point to the true top, and the gap of 4.1 eV is DD-RSH-CAM's by our DFT code. These values leave out spin–orbit coupling, which hardly changes the ground state's gap. DD-RSH-CAM's share of exact exchange falls from 100% at short range to 24% at long range, which is the inverse of the crystal's electronic permittivity, and is half way between at 0.3 Å.", "As the Fermi level rises through the gap, the defect's charge seems to go from +2 to 0. (+2/0) isn't settled: at a charge of +1, the search for a trapped electron found only one that has at most a quarter of its orbital on any one atom, and whose depth this method can't give. Whatever that state's energy, the charges +2 and 0 cross 3.39 eV above the valence-band top and 0.74 eV below the conduction-band bottom. The charge of 0 may not be stable at all, since the state at a charge of +1 may lie lower. No negative state was found to be stable in the gap.", "Counting from the valence-band top, the study from r²SCAN's energies, in HSE06's gap of 2.8 eV, has (+2/0) unsettled at 2.28 eV. Not all of that study's levels are settled.", "At a charge of +2, its 3 nearest Sn (at first 2.06 Å away) move about 0.2 Å outwards. At a charge of 0, its 3 nearest Sn (at first 2.06 Å away) move about 0.05 Å inwards.", "At a charge of +2, DD-RSH-CAM leaves a force of 0.7 eV/Å, net of any in the perfect cell, on an atom, so that state might gain up to some tenths of an eV by relaxing.", "No run was made at a negative charge, since the search stops where PBEsol shows no level of the defect's own for more electrons, so such a state isn't ruled out.", "The remaining notes are on the crystal's structure and ground state.", "The crystal's relaxation began in space group Pnnm with 6 atoms in the primitive cell, and ended within 0.03 Å of the higher symmetry of space group P4_2/mnm."]}, "run_times": {"this_property": ["Our DFT code, r²SCAN DFPT permittivity and Born charges with their ground state (6 atoms, 192 k-points, further k-points of its own for the field's response): 25 s on 4 vCPUs (AMD EPYC).", "Our DFT code, RPA@r²SCAN dielectric matrix at one q-point with its ground state (6 atoms, 8 k-points, 651 empty bands, 150 eV screening cutoff): 7 s on 4 vCPUs (AMD EPYC).", "Our DFT code, DD-RSH-CAM single point (6 atoms, 175 k-points): 11 s on 16 vCPUs (AMD EPYC).", "Our DFT code, r²SCAN single point (6 atoms, 175 k-points): 5 s on 4 vCPUs (AMD EPYC).", "Our DFT code, HSE06 single point (6 atoms, 175 k-points): 10 s on 16 vCPUs (AMD EPYC).", "Our DFT code, r²SCAN single point with band energies (6 atoms, 250 k-points, bands at 4 k-points): 5 s on 4 vCPUs (AMD EPYC).", "Our DFT code, r²SCAN DFPT Γ-point phonons, permittivity and Born charges with their ground state (6 atoms, 192 k-points, further k-points of its own for the field's response): 42 s on 4 vCPUs (AMD EPYC).", "pydefect, finite-size charge corrections, 10 runs: 2 to 3 s each on 4 vCPUs, summing to 26 s.", "Its runs, timed or not, include those on the perfect crystal, and the semilocal search for the defect's structures."]}}